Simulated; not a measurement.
{"formula": "C2H7NS", "space_group": "Cc", "property": "lattice thermal conductivity", "of": {"temperature_K": 600}, "method": {"name": "the phonons' Boltzmann equation with three-phonon, four-phonon and isotope scattering, and wave-like tunnelling between branches, on forces from r²SCAN+rVV10", "program": "The DFT code, phono3py 4.13 and FourPhonon 1.3, with our own scripts for the force constants", "known_error": "In our tests near 300 K, some in PBEsol, crystals that were too anharmonic for this method or had imaginary modes came out at 0.3 to 4 times the measured value."}, "notes": ["An element's sites are numbered in the order in which the structure lists them.", "Wavevectors q are in the reciprocal axes of the conventional cell.", "The remaining notes are on the crystal's structure and ground state.", "In a crystal of molecules, the gap in r²SCAN+rVV10 was typically 35 to 45% narrower than by G₀W₀ in our tests."], "caution": "Some of these results are doubtful; see the notes after them.", "structure": {"cell": {"a": 5.199, "b": 9.13, "c": 8.779, "beta": 100.13}, "sites": [["C", "4a", 0, 0.0039, 0], ["C", "4a", 0.2334, 0.4895, 0.8978], ["H", "4a", -0.0212, 0.3726, 0.244], ["H", "4a", 0.0829, 0.4628, 0.9661], ["H", "4a", 0.1428, 0.0354, 0.9282], ["H", "4a", 0.151, 0.2891, 0.4018], ["H", "4a", 0.2325, 0.4036, 0.8111], ["H", "4a", 0.3031, 0.3414, 0.2496], ["H", "4a", 0.4949, 0.4072, 0.5829], ["N", "4a", 0.1622, 0.3694, 0.3169], ["S", "4a", 0.0985, 0.1665, 0.6019]], "relaxed_in": "r²SCAN+rVV10", "starting_structure": "a measured one from the Crystallography Open Database"}, "values": {"conductivity_W_per_m_K": null}, "ground_state": {"method": "r²SCAN+rVV10", "program": "dft", "energy_above_hull_meV_per_atom": 79, "magnetic_order": "none"}, "notes_on_the_results": {"notes": ["The conductivity isn't settled, since at 600 K the calculated widths of its phonons are on average 65.5% of their frequencies, counting none as over 100%, and we trust this perturbation theory only up to 8%. Without four-phonon scattering, whose calculated rates are unsure once they are so high, the mean width would be 16.3%. The fitted force constants give no imaginary phonon.", "Much of the heat would pass by tunnelling between modes, which this method overestimates in a crystal of weakly bound layers, chains or molecules. The solution itself came to 5.23 W/(m K), as a mean over directions. That and the figures below may be far off, and count as no values. In our tests, crystals that were too anharmonic mostly came out at 0.4 to 0.9 times their measured conductivities, but CuI at 4 times. The force constants were fitted to the forces in 142 randomly displaced supercells, with Born charges found by perturbation theory with r²SCAN.", "By direction, the solution came to 5.50 W/(m K) along a, 4.39 along b and 6.53 along c, and its principal values are 3.46, 4.39 and 7.83. The lowest lies 33° from the normal to b and c. The lowest isn't settled, since much of it is tunnelling between modes, which this method overestimates across weakly bound layers or chains. The middle principal value, 4.39, may be too high, since 100% of it is tunnelling between modes, which this method overestimates across weakly bound chains or molecules.", "The heat capacity is 2.44 MJ/(m³ K). In displacements as large as classical thermal motion's, the cubic forces are 20% of the harmonic ones. The strongest bonds set that figure, which says little of a loosely held atom. Over all the modes, most of which carry little heat, the phonons' widths are on average 65.5% of their frequencies, and would be 16.3% without four-phonon scattering. Four-phonon collisions make 61% of the scattering of those that carry the heat.", "Half of the heat is carried by phonons below 398 cm⁻¹, and nine tenths below 410, in a spectrum that reaches 3086 and whose widest gap runs from 1646 to 2780. Half is carried by free paths of over 0.32 nm, in modes that hold 1.9% of the heat capacity. Half is carried by phonons that are faster than 1.2 km/s, and half by those that live longer than 0.34 ps. These medians follow whichever modes still carry the heat, so more scattering can raise them.", "By frequency, in steps of 100 cm⁻¹ from zero, the shares of the heat are 11, 11, 5, 29, 37 and 1%, with 5% above 600. By branch, counted from the lowest at each wavevector, the first 6 carry 3, 6, 2, 0, 0 and 0%, and the other 60 together 89%.", "These are the 8 modes with the largest shares of the heat on this mesh of 350 wavevectors, each with its number of equivalent wavevectors, its frequency, speed and lifetime, and their joint share: branch 18 at q = (4/7, 1/5, −3/5), ×4, 405 cm⁻¹, 1.2 km/s, 1.1 ps, 2.0%; branch 17 at q = (0, 3/5, 2/5), ×4, 398 cm⁻¹, 1.4 km/s, 0.78 ps, 1.8%; branch 18 at q = (3/7, 3/5, −2/5), ×4, 405 cm⁻¹, 1.1 km/s, 0.99 ps, 1.4%; branch 17 at q = (3/7, 1/5, −1/5), ×4, 400 cm⁻¹, 1.3 km/s, 0.69 ps, 1.4%; branch 18 at q = (0, 3/5, 2/5), ×4, 405 cm⁻¹, 1.2 km/s, 0.74 ps, 1.3%; branch 2 at q = (0, 1/5, 0), ×2, 18 cm⁻¹, 2.4 km/s, 0.24 ps, 1.2%; branch 17 at q = (3/7, 1/5, −2/5), ×4, 402 cm⁻¹, 1.2 km/s, 0.72 ps, 1.2%; branch 17 at q = (2/7, 4/5, −1/5), ×4, 396 cm⁻¹, 1.4 km/s, 0.50 ps, 1.1%. The modes nearest Γ also stand for the longer waves that the mesh misses, so their shares, and those of the lowest frequencies, depend on the mesh. The four-phonon rates are sampled at random, so the lifetime and share of a mode that is scattered mostly that way can be far off.", "It would be 3% higher without four-phonon scattering, the same with one isotope of each element, and the same by relaxation times. Tunnelling between modes gives 100% of it, or 5.2 W/(m K), which is left out of the shares of the heat above. In grains of 100 nm, whose walls scatter every phonon, it is 5.23 W/(m K), or 100% as much. That includes 5.2 W/(m K) of tunnelling, which was calculated again with the walls' scattering added to the modes' widths. Of the heat in those grains, tunnelling aside, half is carried below 398 cm⁻¹ and nine tenths below 410, and the lowest three branches carry 11%. Tunnelling isn't calculated again for the mean values without four-phonon scattering and with one isotope of each element, but is held at 5.2 W/(m K).", "By the fitted force constants, the lowest optical mode at Γ is 45 cm⁻¹, with 49% of its kinetic energy on H (17% on H3 and 16% on H7) and 48% on C (41% on C1); and the lowest mode of the waves that double the cell, at q = (0, 0, 1/2), is 29 cm⁻¹, with 34% of its kinetic energy on C (20% on C1 and 14% on C2), 34% on S, 20% on N and 13% on H. Under 40 cm⁻¹ the fit can be off by tens of cm⁻¹, and can hide a weak instability. A mode can be low because its atoms are heavy, so these shares needn't show which atom is held most loosely.", "At 600 K its phonons are strongly damped. Heat then also shifts their frequencies, which is left out, and can change the value by a third or more. The widths and the four-phonon share may be too high, and the conductivity too low, since the crystal has stiff bonds, with phonons up to 3086 cm⁻¹, and where such bonds swing, as in a molecular ion, this method can overstate four-phonon scattering. Hydrogen's zero-point motion is large, and its effect on the force constants is left out. In our test, r²SCAN gave LiH 1.5 times its measured conductivity, and NaH 3 times a pressed pellet's.", "In its harmonic spectrum, by frozen waves, a mode at Γ or on the zone's boundary is too soft, beside the calculation's noise, to be sure of its frequency or that it's real."]}, "run_times": {"this_property": ["Drawing of randomly displaced supercells: 4 s on 4 vCPUs (AMD EPYC).", "r²SCAN+rVV10 single point, 146 runs: from 3 s (66 atoms, 2×2×2 k-mesh) to 19 s (88 atoms, 2×2×2 k-mesh) on 16 vCPUs, summing to 23 min.", "r²SCAN DFPT permittivity and Born charges with their ground state (22 atoms, 48 k-points, further k-points of its own for the field's response): 13 s on 16 vCPUs (Intel Xeon).", "phono3py and FourPhonon, phonon Boltzmann transport with three-phonon scattering and randomly sampled four-phonon processes, after a fit of force constants to given forces (22 atoms, 350 three-phonon q-points): 18 min on 16 vCPUs (AMD EPYC).", "Together these used 11 vCPU-hours."]}}